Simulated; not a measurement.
{"formula": "SrYAgTeSe2", "space_group": "Cmcm", "property": "lattice thermal conductivity", "of": {"temperature_K": 300}, "method": {"name": "harmonic phonons by finite displacements in r²SCAN+rVV10", "program": "Our DFT code for the forces and phonopy 4.13 for the interpolation, with our own scripts for the force constants and sums", "known_error": "In our tests of r²SCAN, 11 of 136 crystals with a measured structure had an imaginary mode, and in 7 crystals whose lowest mode was at 20i to 73i cm⁻¹, VASP's lay within 9 cm⁻¹ of it."}, "notes": ["Wavevectors q are in the reciprocal axes of the conventional cell. After ≡ comes the shortest equivalent one.", "The values leave out spin–orbit coupling.", "The remaining notes are on the crystal's structure and ground state.", "r²SCAN+rVV10 puts Cu's and Ag's filled d levels too high, so such a compound's gap is typically 0.6 to 1.1 eV too narrow, and can close.", "With spin–orbit coupling a gap in r²SCAN+rVV10 is usually too narrow, so it needn't be nearer the real one than the gap without."], "values": {"conductivity_W_per_m_K": null}, "structure": {"cell": {"a": 4.195, "b": 14.216, "c": 11.158}, "sites": [["Ag", "4c", 0, 0.4761, 0.25], ["Sr", "4c", 0, 0.7788, 0.25], ["Y", "4a", 0, 0, 0], ["Te", "4c", 0, 0.1014, 0.25], ["Se", "8f", 0, 0.3667, 0.0613]], "relaxed_in": "r²SCAN+rVV10", "starting_structure": "a calculated one from the Open Quantum Materials Database"}, "ground_state": {"method": "r²SCAN+rVV10", "program": "our DFT code", "energy_above_hull_meV_per_atom": 77, "magnetic_order": "none"}, "notes_on_the_results": {"notes": ["No conductivity was calculated, since the Boltzmann equation needs every phonon to be real.", "There are imaginary modes at 2 of the 6 wavevectors that were calculated. The lowest calculated mode is 24i cm⁻¹ at the zone-boundary point q = (1, 0, 0) ≡ (0, 1, 0). It has 27% of its kinetic energy on Se, 26% on Sr, 20% on Te, 17% on Y and 11% on Ag, and moves the atoms mostly along c. Sr moves furthest. So the crystal would probably distort at 0 K, unless zero-point motion prevents it. Heat can make such a structure stable, which harmonic phonons can't show."]}, "run_times": {"this_property": ["Our DFT code, r²SCAN+rVV10 single point (12 atoms, 96 k-points): 31 s on 4 vCPUs (Intel Xeon).", "Our DFT code, r²SCAN+rVV10 single point, 56 runs: from 12 s (12 atoms, 96 k-points) to 88 s (24 atoms, 48 k-points) on 16 vCPUs, summing to 44 min.", "Our DFT code, r²SCAN DFPT permittivity and Born charges with their ground state (12 atoms, 80 k-points, 240-point k-mesh for the density and further k-points of its own for the field's response): 1.9 min on 16 vCPUs (Intel Xeon).", "phonopy, phonon spectrum and thermal properties from given force constants (12 atoms): 6 s on 4 vCPUs (Intel Xeon).", "phonopy, phonon density of states from given force constants (12 atoms): 3 s on 4 vCPUs (Intel Xeon).", "Together these used 12 vCPU-hours."]}}